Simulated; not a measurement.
{"formula": "CaScIrO6", "space_group": "P-31c", "property": "electric field gradients and quadrupole couplings", "method": {"name": "r²SCAN", "program": "dft", "known_error": "These runs use the DFT code's usual PAW data, as the ground state did."}, "notes": ["The gradients are for atoms at rest. Vzz is the tensor's principal value of largest size. A coupling is the size of eQVzz/h, for the isotope's tabulated quadrupole moment Q (Stone, IAEA, INDC(NDS)-0833, 2021).", "Spin–orbit coupling is left out, which can move the gradients at and beside Ir. In our tests it moved some heavy elements' by next to nothing, and Bi's in Bi₂Se₃ by over half.", "The gradients are those of the magnetic state, whose order, uneven filling of the orbitals or slight distortion can give a site a gradient or an asymmetry that the structure's symmetry forbids. Where it makes a site's atoms differ, the largest is given. An NQR line leaves out the hyperfine field of that order, which would split it.", "The gradient at Ir depends on how its open d shell is filled, which spin–orbit coupling, left out here, can change. In our tests on four salts of Fe with nearly degenerate d orbitals, the splittings were mostly 1.6 to 3 times too large.", "The remaining notes are on the crystal's structure and ground state.", "Without a U, r²SCAN can turn an insulating oxide or halide with moments into a metal.", "The magnetic orders were compared without spin–orbit coupling, which is strong on Ir, and can change which is lowest.", "r²SCAN can give a metal moments that are too large, or that the real one lacks, and can choose the wrong order."], "caution": "Some of these results are doubtful; see the notes after them.", "structure": {"cell": {"a": 5.27, "c": 9.759}, "sites": [["Ca", "2b", 0, 0, 0], ["Sc", "2c", "1/3", "2/3", 0.25], ["Ir", "2d", "2/3", "1/3", 0.25], ["O", "12i", 0.0279, 0.3771, 0.6409]], "relaxed_in": "r²SCAN", "starting_structure": "a calculated one from the Alexandria database"}, "values": {"sites": {"Ca": {"Vzz_1e21_V_per_m2": -0.38, "asymmetry": 0.0, "isotope": "43Ca", "quadrupole_coupling_size_MHz": 0.38, "highest_NQR_line_MHz": 0.081}, "Sc": {"Vzz_1e21_V_per_m2": 1.53, "asymmetry": 0.0, "isotope": "45Sc", "quadrupole_coupling_size_MHz": 8.13, "highest_NQR_line_MHz": 1.74}, "Ir": {"Vzz_1e21_V_per_m2": 8.83, "asymmetry": 0.0, "Vzz_axis": "along c", "isotope": "191Ir", "quadrupole_coupling_size_MHz": 174, "highest_NQR_line_MHz": 87.1}, "O": {"Vzz_1e21_V_per_m2": 5.81, "asymmetry": 0.58, "isotope": "17O", "quadrupole_coupling_size_MHz": 3.59, "highest_NQR_line_MHz": 1.02}}}, "ground_state": {"method": "r²SCAN", "program": "dft", "energy_above_hull_meV_per_atom": 92, "magnetic_order": "ferromagnetic"}, "notes_on_the_results": {"notes": ["By Löwdin's projections in the DFT code, Ir's d orbitals hold 6.43 electrons, and dxy + dx²−y² − (dxz + dyz)/2 − dz² is +0.04, with z along the axis of Vzz. These counts move charge from anions to cations, so they compare only between sites with like neighbours, and to about 0.03 electron. A positive imbalance makes Vzz more positive, but uneven p orbitals, which aren't counted, often outweigh it.", "The gradient at Ir is less sure than the known error says.", "At Ca, Sc and O, a coarser mesh of k-points may change the gradient by up to a quarter, or by 0.04 × 10²¹ V/m² where it is small.", "The remaining notes are on the crystal's structure and ground state.", "The Ir ions lie on a symmetry axis and, by a rough count from the net moment, may have their d level partly filled. Uniform strains that split it led to no clearly lower state, but no run started from a Jahn–Teller distortion that alternates from ion to ion. So r²SCAN could have missed a gap that needs such a distortion, or an order of the orbitals or charges."]}, "run_times": {"this_property": ["r²SCAN single point with electric field gradients (18 atoms, 1,008 k-points, spin-polarised): 31 s on 16 vCPUs (Intel Xeon).", "r²SCAN single point with electric field gradients on a coarser k-mesh as a check (18 atoms, 500 k-points, spin-polarised): 2.6 min on 4 vCPUs (Intel Xeon).", "r²SCAN single point (18 atoms, 600 k-points, spin-polarised): 37 s on 16 vCPUs (AMD EPYC).", "Together these used 29 vCPU-minutes."]}}